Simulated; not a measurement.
{"formula": "CuZnF4", "space_group": "C2/c", "property": "lattice thermal conductivity", "of": {"temperature_K": 300}, "method": {"name": "the phonons' Boltzmann equation with three-phonon, four-phonon and isotope scattering but none by spins, and wave-like tunnelling between branches, on forces from r²SCAN", "program": "The DFT code, phono3py 4.13 and FourPhonon 1.3, with our own scripts for the force constants", "known_error": "In our test of r²SCAN near 300 K on 7 crystals with such strongly damped phonons, it was typically a factor of 1.4 from the measured value, and mostly too low. None of those was a metal or a magnet, or held hydrogen."}, "notes": ["The crystal is taken as perfectly ordered, and any mixing of its elements on one kind of site, as in a solid solution, would usually lower the conductivity, and greatly if their masses differ widely.", "The conductivity is a mean over directions, for the perfect lattice as it is at 0 K, whether or not that survives to this temperature.", "The force constants were fitted to the forces in 58 randomly displaced supercells, with Born charges found by perturbation theory with PBEsol+U, on the crystal as relaxed in that, with a U of 7 eV on Cu.", "The forces are those of the antiferromagnetic state that was calculated, at 0 K. Heat that the spins carry is left out, and so is their scattering of phonons. That scattering would lower the lattice's part, above all where the spins are disordered. In our test at 300 K, MnF₂, MnO and MnTe, and NiO and Fe₂O₃ with a U, came out at 0.7 to 1.4 times their measured conductivities, but Cr₂O₃ at 3.4 times.", "The strongest bonds set the cubic forces' share, which says little of a loosely held atom.", "The carriers' medians are weighted by the heat that each mode carries, and that of the free path needn't be the product of the other two. These medians follow whichever modes still carry the heat, so more scattering can raise them.", "The carriers' speed along a direction is only its part that way, and the figures that name no direction are of the mean.", "Branches are counted from the lowest at each wavevector.", "The phonons' mesh has 810 wavevectors, and a listed mode's share of the heat is that of all its equivalent wavevectors together. The modes nearest Γ also stand for the longer waves that the mesh misses, so their shares, and those of the lowest frequencies, depend on the mesh.", "Tunnelling between branches is in the conductivity, and is left out of the shares of the heat and of the medians.", "An element's sites are numbered in the order in which the structure lists them.", "The heat capacity and the diffusivity too are the vibrations' alone.", "Wavevectors q are in the reciprocal axes of the conventional cell.", "The remaining notes are on the crystal's structure and ground state.", "r²SCAN can choose the wrong magnetic order, or give one to a crystal that really has none."], "caution": "Some of these results are doubtful; see the notes after them.", "values": {"conductivity_W_per_m_K": 2.7, "conductivity_by_axis_W_per_m_K": {"a": 3.5, "b": 1.7, "c": 3.2}, "principal_conductivities_W_per_m_K": [1.7, 3.0, 3.6], "isotopically_pure_conductivity_W_per_m_K": 2.7, "conductivity_in_100_nm_grains_W_per_m_K": 2.3, "conductivity_by_axis_within_one_100_nm_grain_W_per_m_K": {"a": 3.0, "b": 1.4, "c": 2.7}, "frequency_below_which_heat_is_carried_in_100_nm_grains_cm-1": {"50%": 66, "90%": 257}, "percent_of_heat_by_the_lowest_three_branches_in_100_nm_grains": 60, "lattice_thermal_diffusivity_mm2_per_s": 0.88, "isochoric_heat_capacity_MJ_per_m3_K": 3.11, "heat_carriers": {"median_free_path_nm": 9.1, "median_speed_km_per_s": 2.2, "median_lifetime_ps": 4.0, "percent_of_heat_capacity_that_carries_half_the_heat": 1.1}, "heat_carriers_along_the_best_direction": {"median_speed_km_per_s": 1.8, "median_lifetime_ps": 3.7, "percent_of_heat_capacity_that_carries_half_the_heat": 0.77}, "heat_carriers_along_the_worst_direction": {"median_speed_km_per_s": 1.4, "median_lifetime_ps": 4.5, "percent_of_heat_capacity_that_carries_half_the_heat": 0.57}, "frequency_below_which_heat_is_carried_cm-1": {"50%": 54, "90%": 231}, "percent_of_heat_by_frequency_cm-1": {"0 to 50": 46, "50 to 100": 27, "100 to 150": 11, "150 to 200": 4, "200 to 250": 4, "250 to 300": 2, "300 to 350": 1, "over 350": 5}, "percent_of_heat_by_branch": {"1": 19, "2": 26, "3": 23, "4": 4, "5": 2, "6": 2, "7 to 36": 24}, "modes_that_carry_the_most_heat": [{"branch": 3, "at": "q = (1/5, 0, 0)", "equivalent_wavevectors": 2, "frequency_cm-1": 39, "speed_km_per_s": 5.7, "lifetime_ps": 18, "percent_of_heat": 3.1}, {"branch": 3, "at": "q = (1/5, 1/9, 0)", "equivalent_wavevectors": 4, "frequency_cm-1": 42, "speed_km_per_s": 5.1, "lifetime_ps": 10, "percent_of_heat": 2.6}, {"branch": 3, "at": "q = (1/5, 0, −1/9)", "equivalent_wavevectors": 2, "frequency_cm-1": 47, "speed_km_per_s": 5.5, "lifetime_ps": 13, "percent_of_heat": 2.6}, {"branch": 2, "at": "q = (0, 0, 1/9)", "equivalent_wavevectors": 2, "frequency_cm-1": 24, "speed_km_per_s": 2.9, "lifetime_ps": 39, "percent_of_heat": 2.1}, {"branch": 2, "at": "q = (1/5, 0, 0)", "equivalent_wavevectors": 2, "frequency_cm-1": 21, "speed_km_per_s": 3.0, "lifetime_ps": 40, "percent_of_heat": 2.0}, {"branch": 3, "at": "q = (0, 0, 1/9)", "equivalent_wavevectors": 2, "frequency_cm-1": 42, "speed_km_per_s": 4.8, "lifetime_ps": 12, "percent_of_heat": 1.9}, {"branch": 3, "at": "q = (1/5, 1/9, −1/9)", "equivalent_wavevectors": 4, "frequency_cm-1": 52, "speed_km_per_s": 4.9, "lifetime_ps": 7.2, "percent_of_heat": 1.9}, {"branch": 2, "at": "q = (1/5, 0, −1/9)", "equivalent_wavevectors": 2, "frequency_cm-1": 24, "speed_km_per_s": 2.8, "lifetime_ps": 28, "percent_of_heat": 1.5}], "heat_capacity_weighted_anharmonic_linewidth_percent_of_frequency": 4.3, "cubic_forces_at_classical_thermal_displacements_percent_of_harmonic": 21, "four_phonon_percent_of_heat_carrying_phonons_scattering": 15, "tunnelling_percent_of_conductivity": 18}, "structure": {"cell": {"a": 10.888, "b": 5.546, "c": 4.901, "beta": 112.82}, "sites": [["Cu", "4c", 0.25, 0.25, 0], ["Zn", "4e", 0, 0.1966, 0.25], ["F", "8f", 0.108, 0.1059, 0.6784], ["F", "8f", 0.1349, 0.3818, 0.1707]], "relaxed_in": "r²SCAN", "starting_structure": "a calculated one from the Alexandria database"}, "ground_state": {"method": "r²SCAN", "program": "dft", "energy_above_hull_meV_per_atom": 34, "magnetic_order": "antiferromagnetic"}, "notes_on_the_results": {"notes": ["The direction of the lowest principal value lies along b.", "The conductivity would be 15% higher without four-phonon scattering, and unchanged in the relaxation-time approximation.", "Our own correction for the longest sound waves, which phono3py's mesh samples poorly, gives 11% of the conductivity.", "The grains' walls are taken to scatter every phonon. The conductivity in grains includes 0.49 W/(m K) of tunnelling, which was calculated again with the walls' scattering added to the modes' widths. The values by axis within one grain include tunnelling.", "Tunnelling isn't calculated again for the mean values without four-phonon scattering and with one isotope of each element, but is held at 0.49 W/(m K).", "By the fitted force constants, the lowest optical mode at Γ is 88 cm⁻¹, with 49% of its kinetic energy on Cu, 26% on F (22% on F2) and 25% on Zn; and the lowest mode of the waves that double the cell, at the zone-boundary point q = (1, 0, 0), is 33 cm⁻¹, with 48% of its kinetic energy on Cu and 44% on F (24% on F2 and 20% on F1). Under 40 cm⁻¹ the fit can be off by tens of cm⁻¹, and can hide a weak instability. A mode can be low because its atoms are heavy, so these shares needn't show which atom is held most loosely.", "At 300 K its phonons are strongly damped. Heat then also shifts their frequencies, which is left out, and can change the value by a third or more.", "A separate calculation of its harmonic spectrum, by frozen waves, found no imaginary mode at its own wavevectors.", "The remaining notes are on the crystal's structure and ground state.", "Learned potentials relaxed some other structures of this formula and put them higher, and DFT didn't calculate them, so one may still be lower.", "Without a U, the gap in r²SCAN of a compound with moments on an open d shell can be several times too narrow."]}, "run_times": {"this_property": ["Drawing of randomly displaced supercells: 2 s on 4 vCPUs (AMD EPYC).", "r²SCAN single point, 62 runs (spin-polarised): from 16 s (72 atoms, 2×2×2 k-mesh) to 65 s (120 atoms, 2×2×2 k-mesh) on 16 vCPUs (AMD EPYC), summing to 33 min.", "PBEsol+U single point, 4 runs (24 atoms, spin-polarised): from 11 s (24 k-points, light settings) to 16 s (36 k-points) on 4 vCPUs (AMD EPYC), summing to 53 s.", "PBEsol+U single point (24 atoms, 144 k-points, spin-polarised): 12 s on 16 vCPUs (AMD EPYC).", "PBEsol+U search for the lowest filling of the orbitals, 2 runs (24 atoms, 12 k-points, spin-polarised, light settings): 6 to 19 s each on 4 vCPUs (AMD EPYC).", "PBEsol+U relaxation (24 atoms, 36 k-points, spin-polarised, 5 steps): 10 s on 16 vCPUs (AMD EPYC).", "PBEsol+U single point with band energies, 2 runs (24 atoms, 144 k-points, spin-polarised): 13 s (bands at 15 k-points) and 35 s (bands at 94 k-points) on 16 vCPUs (AMD EPYC).", "PBEsol+U DFPT permittivity and Born charges with their ground state (24 atoms, 36 k-points, further k-points of its own for the field's response, spin-polarised): 29 s on 16 vCPUs (AMD EPYC).", "phono3py and FourPhonon, phonon Boltzmann transport with three-phonon scattering and randomly sampled four-phonon processes, after a fit of force constants to given forces (12 atoms, 810 three-phonon q-points): 5.5 min on 16 vCPUs (Intel Xeon).", "Together these used 11 vCPU-hours."]}}